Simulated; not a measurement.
{"formula": "Sr4SiP4", "space_group": "P-43n", "property": "band gap under pressure", "method": {"name": "r²SCAN+rVV10, from cells of slightly less and more volume with the shape and atoms relaxed, at 0 K", "program": "dft", "known_error": "In our tests of r²SCAN on nine mostly stiff crystals without moments, the gap's dE/d ln V was on average 1.0 eV from the measured one and its dE/dP 7 meV per GPa, though a soft crystal's error per GPa can be many times that."}, "notes": ["The remaining notes are on the crystal's structure and ground state.", "The gap in r²SCAN+rVV10 is typically 20 to 30% too narrow, by our tests."], "structure": {"cell": {"a": 12.406}, "sites": [["Sr", "8e", 0.146, 0.146, 0.146], ["Sr", "24i", 0.0945, 0.3543, 0.8669], ["Si", "2a", 0, 0, 0], ["Si", "6c", 0.25, 0.5, 0], ["P", "8e", 0.3942, 0.3942, 0.3942], ["P", "24i", 0.1041, 0.3499, 0.6142]], "relaxed_in": "r²SCAN+rVV10", "starting_structure": "a calculated one from the Materials Project"}, "values": {"gap_slope_with_pressure_meV_per_GPa": -22.9, "gap_slope_with_log_volume_eV": 1.25, "least_direct_gap_slope_with_log_volume_eV": 1.25, "hydrostatic_bulk_modulus_GPa": 54.5}, "ground_state": {"method": "r²SCAN+rVV10", "program": "dft", "energy_above_hull_meV_per_atom": 0, "band_gap_eV": 1.59, "magnetic_order": "none"}, "notes_on_the_results": {"notes": ["With 2% less and more volume (steps of 0.02 in ln V), and the shape and atoms relaxed, the pressure changes by +1.14 and −1.04 GPa, which is a bulk modulus of 54.5 GPa.", "The r²SCAN+rVV10 gap changes by −26 meV when squeezed and by +24 meV when stretched, so dE/d ln V is 1.25 eV and dE/dP is −22.9 meV per GPa.", "The gap stays direct, so the least direct gap has nearly the same slope."]}, "run_times": {"this_property": ["r²SCAN+rVV10 relaxation in a fixed cell, 3 runs (72 atoms, 3×3×3 k-mesh): from 38 s to 54 s (both of those: 3 steps) on 16 vCPUs, summing to 2.2 min.", "r²SCAN+rVV10 single point with band energies, 5 runs (72 atoms, 2×2×2 k-mesh, bands at 20 k-points): 47 s to 2.2 min each on 16 vCPUs, summing to 7.6 min.", "Together these used 2.6 vCPU-hours."]}}